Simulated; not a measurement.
{"formula": "Ca2AuZn2", "space_group": "C2/m", "property": "orbital make-up of the electronic states", "method": {"name": "r²SCAN, with Löwdin's projections of the states", "program": "our DFT code", "known_error": "In our tests on 61 crystals, our DFT code and VASP agreed within 0.05 eV on a centre and 1 point on a share nine times in ten, but another choice of orbitals often changes a share by 10 to 60% of itself, and typically moves a centre by 0.1 eV, or by 0.3 for an early metal's d and 0.7 for a metal's p."}, "notes": ["Our DFT code projects the states on free atoms' orbitals, made orthogonal by Löwdin's method, and our own script averages over energy, so counts and shares are approximate.", "A shell's centre is the mean energy of the middle 80% of its filled states, over all its element's atoms, and its marks are the means around their 10% and 90% points. Its count includes its share of the bonds, so a formally empty shell has one too.", "In our tests against measurement (in arXiv:1505.05245 and arXiv:2007.11150), r²SCAN put the d states of Zn and Cd 1.6 to 3.2 eV too high.", "Energies are from the Fermi level, and states are counted down to −12 eV, or −17 for Zn 3d. A shell may have gaps between its marks, so its centre is a mean and needn't be a level. Weight in a distant band can pull a mark far out, and the centre too.", "Densities of states are of both spins, and are converged to about 5%, except beside narrow peaks and in dips. Those at the Fermi level are averaged over about 0.1 eV, so beside a steep edge they take in its tail.", "The empty d shell of Ca is projected on for the shares, and not for the counts.", "The d shell of Ca is wide enough to take in part of the neighbours' states, so its weight at the Fermi level can be too high.", "These states are calculated without spin–orbit coupling, which would split Au 5d."], "caution": "Some of these results are doubtful; see the notes after them.", "structure": {"cell": {"a": 10.693, "b": 4.402, "c": 10.983, "beta": 116.19}, "sites": [["Ca", "4i", 0.0141, 0, 0.3365], ["Ca", "4i", 0.1985, 0, 0.1173], ["Au", "4i", 0.2788, 0, 0.6611], ["Zn", "4i", 0.3586, 0, 0.4449], ["Zn", "4i", 0.4903, 0, 0.11]], "relaxed_in": "r²SCAN", "starting_structure": "a calculated one from the Alexandria database"}, "values": {"filled_shells": {"Au 5d": {"electrons_per_atom": 9.8, "centre_eV": -4.91, "lower_mark_eV": -6.0, "upper_mark_eV": -4.2}, "Zn 3d": {"electrons_per_atom": 10.0, "centre_eV": -7.44, "lower_mark_eV": -7.7, "upper_mark_eV": -7.1}}, "states_at_the_fermi_level_per_eV_per_atom": 0.55, "mean_states_per_eV_per_atom_in_ranges_from_the_fermi_level": {"−1.5 to 0 eV": 0.4, "−0.3 to 0 eV": 0.57, "0 to 0.3 eV": 0.55, "0 to 1.5 eV": 0.57}, "shares_at_the_fermi_level_percent": {"Ca 3d": 43, "Au 5d": 2, "the rest": 55}, "states_at_the_fermi_level_per_eV_per_atom_of_its_element": {"Ca 3d": 0.58, "Au 5d": 0.046, "Zn 3d": 0.005}}, "ground_state": {"method": "r²SCAN", "program": "our DFT code", "energy_above_hull_meV_per_atom": 40, "magnetic_order": "none"}, "notes_on_the_results": {"notes": ["Within 1.5 eV of the Fermi level the density of states, per eV and atom and averaged over about 0.1 eV, is highest (0.70) at +0.45 eV. Within 1.5 eV of the Fermi level it is lowest (0.27) at −1.30 eV.", "The rest of the states lies in shells that aren't named, such as most elements' outer s, or in no orbital, as between the atoms. At the Fermi level it is so large that the named shells are a poor description. Most metals' empty p shells aren't projected on, so their neighbours' counts and shares take in part of that weight."]}, "run_times": {"this_property": ["Our DFT code, r²SCAN single point with density of states, 2 runs (10 atoms, 9×9×9 k-mesh, 17×17×17 k-mesh for the density of states): 1.8 to 2.3 min each on 16 vCPUs (AMD EPYC).", "Of these, the runs added for the analysis of the shells (methods run: r²SCAN) used 37 vCPU-minutes.", "Of these, the runs added for the analysis of the Fermi level (methods run: r²SCAN) used 29 vCPU-minutes.", "A calculation may also rest on runs that weren't added for it."]}}